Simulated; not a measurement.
{"formula": "MnInCrO4", "space_group": "Imma", "property": "magnetic ground state among collinear orders", "method": {"name": "r²SCAN+U (U = 1.7 eV on Mn and 1 eV on Cr)", "program": "dft", "known_error": "On oxides and halides with a U in our tests, it told rightly whether a magnet has a net moment or is an antiferromagnet in 158 of 184, missed measured ordered moments by 0.3 μB on average, and gave an order to 10 of 11 that really have none. Its competing phases and elements may have used one too. Put on one zero, their energies agreed within 0.13 meV per atom in nine of ten, but about one magnetic run in fifty ended in another state."}, "notes": ["The moments are spins alone, and a site's is that within a sphere whose radius is about 0.4 of its atom's shortest bond.", "A label such as O2 counts that element's sites, in the structure's order.", "In our tests on oxides, the gap in r²SCAN with a U missed measured ones by 0.5 eV on average, and was about as often too wide as too narrow."], "caution": "Some of these results are doubtful; see the notes after them.", "values": {"magnetic_order": "antiferromagnetic", "kind_of_order_is_decided_in_this_method": true, "net_moment_μB_per_formula_unit": 0.0, "site_moments_μB": {"Mn": [4.06, -4.06], "Cr": [2.47, -2.47], "O2": [0.03, -0.03]}, "list_of_orders": [{"order": "the ground state's order (spins opposed in none of the Cr–Cr pairs at 3.04 Å, all of the Cr–Mn pairs at 3.64 Å and half at 3.66 Å)", "energy_meV_per_magnetic_atom": -14.2}, {"order": "spins opposed in half of the Cr–Cr pairs at 3.04 Å, 3/4 of the Cr–Mn pairs at 3.64 Å and 3/4 at 3.66 Å", "energy_meV_per_magnetic_atom": -11.8}, {"order": "spins opposed in none of the Cr–Cr pairs at 3.04 Å, half of the Cr–Mn pairs at 3.64 Å and half at 3.66 Å", "energy_meV_per_magnetic_atom": -11.8}, {"order": "Cr opposed to Mn (spins opposed in none of the Cr–Cr pairs at 3.04 Å, all of the Cr–Mn pairs at 3.64 Å and all at 3.66 Å)", "energy_meV_per_magnetic_atom": -11.5}, {"order": "spins opposed in all of the Cr–Cr pairs at 3.04 Å, half of the Cr–Mn pairs at 3.64 Å and half at 3.66 Å", "energy_meV_per_magnetic_atom": -11.3}, {"order": "parallel spins", "energy_meV_per_magnetic_atom": 0}]}, "structure": {"cell": {"a": 6.075, "b": 6.29, "c": 8.777}, "sites": [["Mn", "4e", 0, 0.25, 0.6263], ["In", "4a", 0, 0, 0], ["Cr", "4c", 0.25, 0.25, 0.25], ["O", "8h", 0, 0.0344, 0.247], ["O", "8i", 0.2393, 0.25, 0.021]], "relaxed_in": "r²SCAN+U (U = 1.7 eV on Mn and 1 eV on Cr)", "starting_structure": "a calculated one from the Alexandria database"}, "ground_state": {"method": "r²SCAN+U", "program": "dft", "energy_above_hull_meV_per_atom": 36}, "notes_on_the_results": {"notes": ["By their coarse meshes of k-points, the list's energies can be several meV off.", "Spins are parallel out to 3.04 Å, and opposed in all of the Cr–Mn pairs at 3.64 Å and in half at 3.66 Å. The spins form alternating (011) layers, 1.3 to 1.9 Å apart.", "This is the lowest state found from 14 collinear starts. The list's distances and energies, per Mn or Cr atom, are from rougher runs with fewer k-points, on the structure relaxed from parallel spins. With the two compared states relaxed and with the full k-points, this state lies 14.7 meV per Mn or Cr atom below parallel spins. The list leaves out further states, from −10.8 up."]}}